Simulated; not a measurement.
{"formula": "LaMoBO6", "space_group": "P2_1/c", "property": "relaxed structure and formation energy", "method": {"name": "r²SCAN", "program": "dft", "known_error": "On oxides and halides in our tests, it missed measured formation enthalpies by 0.07 eV per atom and volumes by 1% on average. Its competing phases and elements may have used one too. Put on one zero, their energies agreed within 0.13 meV per atom in nine of ten, but about one magnetic run in fifty ended in another state."}, "notes": ["A learned potential took the relaxation's first steps, and DFT finished it. No distortion of lower symmetry was looked for, except any that an order of spins or orbitals brings, so the crystal may be unstable against one.", "The hull is built from a list of measured and predicted phases of these elements, in the same method. Most of those were relaxed by a learned potential and then loosely by DFT, which in a few left the potential's cell as it was.", "In our tests the cohesive energies of 22 transition metals missed by 0.4 eV per atom on average, and a compound carries its elements' errors in proportion.", "A label such as La1 counts that element's sites, in the structure's order.", "In a wide-gap oxide of Ti, V, Nb, Ta, Mo or W, the gap in r²SCAN is typically 0 to 15% below the measured edge of absorption, by our tests."], "values": {"formation_energy_eV_per_atom": -2.828, "energy_above_hull_meV_per_atom": 1, "cohesive_energy_eV_per_atom": 6.47, "band_gap_eV": 4.04, "gap_is_direct": false, "least_direct_gap_eV": 4.25, "density_g_per_cm3": 4.9, "volume_Å3_per_atom": 12.86, "magnetic_order": "none", "dimensions_of_bonding": 3, "is_polar": false, "nearest_neighbours_Å": {"B–O": 1.33, "Mo–O": 1.75, "La–O": 2.44}, "neighbours": {"La1 and La2": "10 O at 2.44 to 2.98 Å [1 more O at 3.56 to 3.57 Å]", "Mo1 and Mo2": "5 O (4 at 1.75 to 1.82 and 1 at 2.43 Å)", "B1 and B2": "3 O at 1.33 to 1.40 Å", "O1 and O12": "2 Mo (1 at 1.75 and 1 at 2.43 Å) (170° apart) and 1 La at 2.97 Å", "O2": "1 B at 1.33 Å and 3 La (1 at 2.45, 1 at 2.65 and 1 at 2.98 Å)", "O3 and O10": "1 Mo at 1.82 Å and 2 La at 2.44 to 2.52 Å", "O4 and O8": "1 Mo at 1.79 Å and 2 La at 2.61 to 2.88 Å", "O5 and O9": "1 Mo at 1.75 Å and 1 La at 2.44 Å", "O6 and O7": "2 B at 1.39 to 1.40 Å (128° apart) and 1 La at 2.58 to 2.60 Å", "O11": "1 B at 1.33 Å and 3 La (1 at 2.46, 1 at 2.74 and 1 at 2.85 Å)"}, "shortest_distances_of_other_pairs_Å": {"La–B": 3.08, "La–Mo": 3.57}, "lowest_mixture_of_other_formulas": [{"formula": "La6Mo8O33", "space_group": "P2_1", "share_of_atoms": 0.373, "formation_energy_eV_per_atom": -2.785}, {"formula": "La4B14O27", "space_group": "C2/c", "share_of_atoms": 0.357, "formation_energy_eV_per_atom": -2.945, "structure_is_from": "the Materials Project"}, {"formula": "La2Mo3O12", "space_group": "C2/c", "share_of_atoms": 0.27, "formation_energy_eV_per_atom": -2.736, "structure_is_from": "the Materials Project"}], "energy_above_that_mixture_meV_per_atom": 1}, "measured": ["Measured at 173 K: a = 10.297 Å, b = 4.164 Å, c = 23.859 Å and β = 115.37° (Zhao et al., Dalton Transactions, 2008; COD 7004140). The relaxed volume is 0.1% larger. In the measured cell, the relaxed fractional coordinates put every atom within 0.03 Å of its measured place.", "Measured: volume 12.84 Å³/atom (173 K, diffraction)."], "structure": {"cell": {"a": 10.304, "b": 4.169, "c": 23.809, "beta": 115.16}, "sites": [["La", "4e", 0.1687, 0.2155, 0.4848], ["La", "4e", 0.3321, 0.7469, 0.7648], ["Mo", "4e", 0.0346, 0.6961, 0.8397], ["Mo", "4e", 0.4663, 0.1713, 0.9097], ["B", "4e", 0.1928, 0.6651, 0.5954], ["B", "4e", 0.3054, 0.1656, 0.6539], ["O", "4e", 0.0333, 0.2217, 0.347], ["O", "4e", 0.0889, 0.7307, 0.0428], ["O", "4e", 0.1025, 0.7165, 0.4224], ["O", "4e", 0.1492, 0.215, 0.2082], ["O", "4e", 0.1506, 0.7191, 0.305], ["O", "4e", 0.2296, 0.1591, 0.1003], ["O", "4e", 0.2683, 0.6588, 0.149], ["O", "4e", 0.3498, 0.741, 0.0418], ["O", "4e", 0.3508, 0.2457, 0.4446], ["O", "4e", 0.3989, 0.2411, 0.3272], ["O", "4e", 0.4094, 0.2344, 0.207], ["O", "4e", 0.4684, 0.747, 0.4026]], "relaxed_in": "r²SCAN", "before_relaxation": {"source": "a measured one from the Crystallography Open Database", "space_group": "P2_1/c", "cell": {"a": 10.297, "b": 4.164, "c": 23.859, "beta": 115.37}, "sites": [["La", "4e", 0.1695, 0.2195, 0.4854], ["La", "4e", 0.3311, 0.7465, 0.7642], ["Mo", "4e", 0.0343, 0.6909, 0.8394], ["Mo", "4e", 0.4666, 0.1694, 0.9101], ["B", "4e", 0.193, 0.666, 0.5952], ["B", "4e", 0.3051, 0.166, 0.654], ["O", "4e", 0.032, 0.2256, 0.3463], ["O", "4e", 0.0894, 0.7325, 0.0426], ["O", "4e", 0.1022, 0.7201, 0.4222], ["O", "4e", 0.1496, 0.2172, 0.2088], ["O", "4e", 0.1506, 0.7247, 0.3058], ["O", "4e", 0.2297, 0.1599, 0.1001], ["O", "4e", 0.2681, 0.6614, 0.1487], ["O", "4e", 0.3484, 0.7418, 0.041], ["O", "4e", 0.35, 0.2469, 0.4442], ["O", "4e", 0.3996, 0.2416, 0.3278], ["O", "4e", 0.4082, 0.233, 0.2073], ["O", "4e", 0.4699, 0.748, 0.403]]}}, "notes_on_the_results": {"notes": ["Through its 10 O, each La shares faces with 2 La, edges with 2 La, 2 Mo and 1 B, and corners with 3 Mo and 3 B. Through its 5 O, each Mo shares edges with 2 La, and corners with 3 La and 2 Mo (Mo–O–Mo 170°). Through its 3 O, each B shares an edge with 1 La, and corners with 3 La and 2 B (B–O–B 128°).", "The formation energy is relative to double hcp La, bcc Mo, α-rhombohedral B and O₂ molecules.", "Another structure of this formula, a measured one (COD 7209918) in space group P2_1, is level with the crystal, and has nearly the same volume.", "The relaxed crystal is itself among the listed phases, one from the Materials Project, and the Materials Project or the COD lists a sample in its space group.", "No moments survive from a start with parallel spins.", "The band gap is indirect, from the zone-boundary point k = (0, 0.5, 0) to a point near k = (0.33, 0, −0.5). The least direct gap lies at a point near k = (0.25, 0, −0.42). Here k is in the reciprocal axes of the conventional cell."]}, "run_times": {"relaxation_and_ground_state": ["The learned potential PET-MAD, first guess at the structure, which DFT may not use (72 atoms): 23 s on 4 vCPUs (Intel Xeon).", "r²SCAN single point, 2 runs (72 atoms): 28 s (12 k-points, spin-polarised) and 30 s (42 k-points) on 16 vCPUs (AMD EPYC).", "r²SCAN relaxation (72 atoms, 12 k-points, 7 steps): 33 s on 16 vCPUs (AMD EPYC).", "r²SCAN single point with band energies, 3 runs (72 atoms, 12 k-points): from 31 s (bands at 20 k-points) to 52 s (bands at 42 k-points) on 16 vCPUs (AMD EPYC), summing to 2.1 min.", "Together these used 60 vCPU-minutes."]}}